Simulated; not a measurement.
{"formula": "NH4Sb4F13", "space_group": "I-4", "property": "relaxed structure and formation energy", "method": {"name": "r²SCAN", "program": "dft", "known_error": "On layered and molecular crystals in our tests, it missed measured formation enthalpies by 0.09 eV per atom on average, and without dispersion forces made volumes 4% too large. Its competing phases and elements may have used any of our builds. Put on one zero, their energies agreed within 0.13 meV per atom in nine of ten, but about one magnetic run in fifty ended in another state."}, "notes": ["The values with spin–orbit coupling rest on a further run, with no atom moved. All the others leave it out.", "The hull is built from a list of measured and predicted phases of these elements, in the same method. Most of those were relaxed by a learned potential and then loosely by DFT, which in a few left the potential's cell as it was.", "The cohesive energy is relative to free atoms, and not to free molecules.", "A label such as F1 counts that element's sites, in the structure's order.", "Our list of phases has no other structure of this formula, so none was compared.", "In a crystal of molecules, the gap in r²SCAN was typically 35 to 45% narrower than by G₀W₀ in our tests."], "structure": {"cell": {"a": 9.541, "c": 6.489}, "sites": [["N", "2a", 0, 0, 0], ["H", "8g", 0.0362, 0.0787, 0.0926], ["Sb", "8g", 0.0234, 0.7012, 0.497], ["F", "2c", 0, 0.5, 0.25], ["F", "8g", 0.0833, 0.6327, 0.9044], ["F", "8g", 0.0728, 0.1502, 0.6554], ["F", "8g", 0.0961, 0.2316, 0.2725]], "relaxed_in": "r²SCAN", "before_relaxation": {"source": "a calculated one from the Open Quantum Materials Database", "space_group": "I-4", "cell": {"a": 8.918, "c": 6.18}, "sites": [["N", "2a", 0, 0, 0], ["H", "8g", 0.0457, 0.0819, 0.0968], ["Sb", "8g", 0.0385, 0.7009, 0.5044], ["F", "2c", 0, 0.5, 0.25], ["F", "8g", 0.0722, 0.6448, 0.8988], ["F", "8g", 0.0854, 0.1426, 0.6642], ["F", "8g", 0.1118, 0.2326, 0.2722]]}}, "values": {"formation_energy_eV_per_atom": -2.087, "energy_above_hull_meV_per_atom": 0, "cohesive_energy_eV_per_atom": 3.71, "band_gap_eV": 5.23, "gap_is_direct": false, "least_direct_gap_eV": 5.43, "density_g_per_cm3": 4.23, "volume_Å3_per_atom": 13.42, "magnetic_order": "none", "formation_energy_with_spin_orbit_eV_per_atom": -2.079, "band_gap_with_spin_orbit_eV": 5.18, "least_direct_gap_with_spin_orbit_eV": 5.38, "dimensions_of_bonding": 0, "is_polar": false, "nearest_neighbours_Å": {"N–H": 1.02, "H–F": 1.95, "Sb–F": 1.96}, "neighbours": {"N": "4 H at 1.02 Å", "H": "1 N at 1.02 Å, facing 1 F at 1.95 Å (N–H···F 177°)", "Sb": "6 F (3 at 1.96 to 1.98 and 3 at 2.51 to 2.78 Å) [SbF₃ trigonal pyramid; 1 more F at 2.98 Å]", "F1": "4 Sb at 2.51 Å", "F2 and F3": "2 Sb (1 at 1.97 to 1.98 and 1 at 2.66 to 2.78 Å) (121 to 127° apart)", "F4": "1 H at 1.95 Å (bonded to another atom) and 1 Sb at 1.96 Å"}, "shortest_distances_of_other_pairs_Å": {"Sb–Sb": 3.87}, "lowest_mixture_of_other_formulas": [{"formula": "SbF3", "space_group": "Ama2", "share_of_atoms": 0.636, "formation_energy_eV_per_atom": -2.482, "structure_is_from": "the Materials Project"}, {"formula": "(NH4)2SbF5", "space_group": "P2_1/m", "share_of_atoms": 0.364, "formation_energy_eV_per_atom": -1.337, "structure_is_from": "the Materials Project"}], "energy_above_that_mixture_meV_per_atom": -22}, "notes_on_the_results": {"notes": ["DFT reaches this structure both by itself and after a learned potential has taken the relaxation's first steps. No distortion of lower symmetry was looked for, except any that an order of spins or orbitals brings, so the crystal may be unstable against one.", "Through its 6 F, Sb shares corners with 7 Sb (Sb–F–Sb 101 to 127°). That count leaves out N.", "The strongest bonds, judged by their lengths, form separate Sb₄F₁₃ and NH₄ groups, and the shortest contact between those is H–F at 1.95 Å. Between atoms other than H it is Sb–F at 2.66 Å.", "The formation energy is relative to N₂ molecules, H₂ molecules, rhombohedral Sb and F₂ molecules.", "The relaxed crystal is itself among the listed phases, one from OQMD.", "No moments survive from a start with parallel spins.", "The band gap is indirect, from Γ to a point near k = (0, 0, 0.6). The least direct gap lies at a point near k = (0, 0, 0.47). Here k is in the reciprocal axes of the conventional cell."]}, "run_times": {"relaxation_and_ground_state": ["The learned potential PET-MAD, first guess at the structure, which DFT may not use (22 atoms): 17 s on 4 vCPUs (AMD EPYC).", "r²SCAN single point, 3 runs (22 atoms): from 18 s (3×3×3 k-mesh) to 36 s (45 k-points, spin-polarised) on 4 vCPUs (Intel Xeon), summing to 82 s.", "r²SCAN relaxation, 2 runs (22 atoms): 7 s (32 k-points, 8 steps) and 7 s (160 k-points, 2 steps) on 16 vCPUs (AMD EPYC).", "r²SCAN relaxation, 2 runs (22 atoms, 7 steps): 36 s (3×3×3 k-mesh) and 39 s (32 k-points) on 4 vCPUs (Intel Xeon).", "r²SCAN single point with band energies (22 atoms, 32 k-points, bands at 45 k-points): 13 s on 16 vCPUs (AMD EPYC).", "r²SCAN single point with band energies (22 atoms, 32 k-points, bands at 15 k-points): 38 s on 4 vCPUs (Intel Xeon).", "r²SCAN+SOC single point with band energies (22 atoms, 3×3×3 k-mesh, bands at 11 k-points): 19 s on 16 vCPUs (Intel Xeon).", "Together these used 26 vCPU-minutes."]}}